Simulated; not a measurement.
{"formula": "FeVO4·H2O", "space_group": "P-1", "property": "refractive index and optical absorption", "method": {"name": "r²SCAN+U by independent particles, moved to HSE06's gap, without excitons, local fields, phonons or spin–orbit coupling", "program": "dft", "known_error": "We have no test on magnets, and in our tests on 54 other crystals with direct gaps over 1.2 eV, it missed the refractive index measured below the gap by 3% on average."}, "notes": ["In a magnet one shift for all transitions is crude, and those within an ion's own shell, which colour many such crystals, are missing.", "The onsets share the error of HSE06's gap. In our tests on 44 magnetic insulators of 3d metals, HSE06 missed the measured gap, mostly an edge of absorption, by 0.7 eV on average, and was usually too wide.", "The remaining notes are on the crystal's structure and ground state.", "In our tests on oxides, the gap in r²SCAN with a U missed measured ones by 0.5 eV on average, and was about as often too wide as too narrow.", "r²SCAN+U can choose the wrong magnetic order, or give one to a crystal that really has none."], "structure": {"cell": {"a": 5.478, "b": 5.654, "c": 6.654, "alpha": 100.65, "beta": 95.08, "gamma": 107.22}, "sites": [["Fe", "2i", 0.1354, 0.2206, 0.2006], ["V", "2i", 0.2407, 0.3772, 0.7454], ["O", "2i", 0.1192, 0.2631, 0.4956], ["O", "2i", 0.1237, 0.1365, 0.8811], ["O", "2i", 0.1456, 0.6334, 0.8353], ["O", "2i", 0.4095, 0.0344, 0.237], ["O", "2i", 0.4276, 0.5294, 0.2221], ["H", "2i", 0.3709, 0.8507, 0.2063], ["H", "2i", 0.4206, 0.8892, 0.8003]], "relaxed_in": "r²SCAN+U (U = 2.5 eV on Fe and 1 eV on V)", "starting_structure": "a measured one from the Crystallography Open Database"}, "values": {"refractive_index_at_long_wavelengths": 2.04, "electronic_permittivity": 4.16, "refractive_index_at_589_nm": 2.12, "refractive_index_at_589_nm_by_polarisation": {"at 27° from b": 2.08, "at 35° from c": 2.13, "at 59° from c": 2.16}, "birefringence_at_long_wavelengths": 0.072, "birefringence_at_589_nm": 0.083, "abbe_number": 16, "onset_of_direct_absorption_at_1_per_μm_eV": 3.76, "onset_above_band_gap_eV": 0.09, "onset_of_direct_absorption_at_10_per_μm_eV": 3.91, "direct_absorption_at_589_nm_per_μm": 0, "efficiency_of_an_ideal_solar_cell_0.5_μm_thick_by_direct_absorption_percent": 0.3}, "ground_state": {"method": "r²SCAN+U", "program": "dft", "energy_above_hull_meV_per_atom": 0, "magnetic_order": "antiferromagnetic"}, "notes_on_the_results": {"notes": ["Every transition is moved up by 1.01 eV, which makes the least direct gap 3.76 eV, as in HSE06. The band gap in HSE06 is 3.67 eV, and without phonons nothing is absorbed between the two.", "The transition across r²SCAN+U's least direct gap is weak: its Kane energy 2|p|²/m is 0.06 eV, as a mean over polarisations. The first transition at that point whose mean Kane energy is 1 eV or more lies 1.72 eV higher.", "The polarisations' onsets lie close together: their spread, from where one reaches 1 per μm to where all do, is 0.03 eV.", "Up to 11 eV, the mean ε₂, smoothed, has peaks of 4.2 at 4.7 eV, 4.8 at 5.5 eV and 4.7 at 6.9 eV."]}, "run_times": {"this_property": ["HSE06 single point with band energies (36 atoms, 24 k-points, bands at 7 k-points, spin-polarised): 1.9 min on 16 vCPUs (AMD EPYC).", "r²SCAN+U single point with independent-particle optics, 2 runs (36 atoms, 108 k-points, spin-polarised): 1.9 min (1 k-point for the optics, 92 empty bands) and 27 min (131 empty bands) on 16 vCPUs (AMD EPYC).", "Together these used 8.2 vCPU-hours."]}}